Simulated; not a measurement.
{"formula": "RbCoF4", "space_group": "P-1", "property": "band gap and magnetic moments under pressure", "method": {"name": "r²SCAN+U (U = 2.3 eV on Co), from cells of slightly less and more volume with the shape and atoms relaxed, at 0 K", "program": "dft", "known_error": "In our tests of r²SCAN on nine mostly stiff crystals without moments, the gap's dE/d ln V was on average 1.0 eV from the measured one and its dE/dP 7 meV per GPa, though a soft crystal's error per GPa can be many times that, and those tests say nothing of a magnet's slopes."}, "notes": ["The remaining notes are on the crystal's structure and ground state.", "In our tests on five chlorides and bromides, the gap in r²SCAN with a U was up to 1.5 eV too narrow. We have tested no fluoride, whose gap may be several eV too narrow.", "r²SCAN+U can choose the wrong magnetic order, or give one to a crystal that really has none."], "caution": "Some of these results are doubtful; see the notes after them.", "values": {"gap_slope_with_pressure_meV_per_GPa": -14.9, "gap_slope_with_log_volume_eV": 0.34, "least_direct_gap_slope_with_log_volume_eV": 0.24, "log_moment_slope_with_log_volume": 0.0, "hydrostatic_bulk_modulus_GPa": 22.9}, "structure": {"cell": {"a": 4.96, "b": 6.375, "c": 7.119, "alpha": 67.41, "beta": 68.62, "gamma": 87.91}, "sites": [["Rb", "2i", 0.2237, 0.325, 0.3464], ["Co", "2i", 0.317, 0.1082, 0.8674], ["F", "2i", 0.0084, 0.0441, 0.153], ["F", "2i", 0.2249, 0.4011, 0.7366], ["F", "2i", 0.4277, 0.7947, 0.0219], ["F", "2i", 0.4114, 0.8824, 0.3865]], "relaxed_in": "r²SCAN+U (U = 2.3 eV on Co)", "starting_structure": "a calculated one from the Alexandria database"}, "ground_state": {"method": "r²SCAN+U", "program": "dft", "energy_above_hull_meV_per_atom": 42, "band_gap_eV": 2.55, "magnetic_order": "antiferromagnetic"}, "notes_on_the_results": {"notes": ["With 2% less and more volume (steps of 0.02 in ln V), and the shape and atoms relaxed, in the same magnetic order, the pressure changes by +0.49 and −0.43 GPa, which is a bulk modulus of 22.9 GPa. Each 1% of volume changes a by 0.10%, b by 0.34% and c by 0.58%, and the angles too.", "The r²SCAN+U gap changes by −6 meV when squeezed and by +8 meV when stretched, so dE/d ln V is 0.34 eV and dE/dP is −14.9 meV per GPa.", "The least direct gap changes by −3 meV when squeezed and by +6 meV when stretched, so its dE/d ln V is 0.24 eV and its dE/dP is −10.6 meV per GPa. The two sides differ, so that slope is rough.", "The integral of the spin density's size, which is 0.66 μB per atom, changes by 0.00% when squeezed and by 0.00% when stretched, so d ln m/d ln V is 0.00.", "A slope of under 1 eV in the volume is within the method's error, so even its sign is unsure.", "The remaining notes are on the crystal's structure and ground state.", "The crystal lies 42 meV per atom above another structure of this formula, one built by analogy with a form of RbMnF₄, in space group Pbcm."]}, "run_times": {"this_property": ["r²SCAN+U relaxation in a fixed cell, 11 runs (24 atoms, 120 k-points, spin-polarised): from 1.9 min (2 steps) to 4.5 min (7 steps) on 16 vCPUs (Intel Xeon), summing to 31 min.", "r²SCAN+U single point with band energies, 3 runs (24 atoms, 120 k-points, spin-polarised): from 47 s (bands at 54 k-points) to 68 s (bands at 51 k-points) on 16 vCPUs (Intel Xeon), summing to 2.7 min.", "Together these used 9.1 vCPU-hours."]}}